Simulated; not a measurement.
{"formula": "TaNi2B4", "space_group": "Immm", "property": "electric field gradients and quadrupole couplings", "method": {"name": "r²SCAN", "program": "our DFT code", "known_error": "In our tests on 74 crystals, 83 quadrupole couplings of various elements lay typically 10% from the measured ones, and within 25% four times in five, though small ones can be far off."}, "notes": ["The gradients are for atoms at rest. Vzz is the tensor's principal value of largest size. A coupling is the size of eQVzz/h, for the isotope's tabulated quadrupole moment Q (Stone, IAEA, INDC(NDS)-0833, 2021). A site's number counts its element's sites in the structure's order.", "Spin–orbit coupling is left out, which can move the gradients at and beside Ta. In our tests it moved some heavy elements' by next to nothing, and Bi's in Bi₂Se₃ by over half.", "The gradient at Ni is less sure than the known error says. In our repeats of gradients over 0.3 × 10²¹ V/m² that passed our other checks, our DFT code's and VASP's sizes differed by over a quarter at 17 of 48 sites of Ni and 12 of 44 of Ir, against 4% of all others."], "caution": "Some of these results are doubtful; see the notes after them.", "values": {"sites": {"Ta": {"Vzz_1e21_V_per_m2": -11.5, "asymmetry": 0.24, "isotope": "181Ta", "quadrupole_coupling_size_MHz": 879, "highest_NQR_line_MHz": 187}, "Ni": {"Vzz_1e21_V_per_m2": -3.61, "asymmetry": 0.64, "isotope": "61Ni", "quadrupole_coupling_size_MHz": 14.1, "highest_NQR_line_MHz": 7.54}, "B1": {"Vzz_1e21_V_per_m2": -0.53, "asymmetry": 0.6, "Vzz_axis": "along a", "isotope": "11B", "quadrupole_coupling_size_MHz": 0.521, "highest_NQR_line_MHz": 0.276}, "B2": {"Vzz_1e21_V_per_m2": 0.48, "asymmetry": 0.42, "Vzz_axis": "along b", "isotope": "11B", "quadrupole_coupling_size_MHz": 0.466, "highest_NQR_line_MHz": 0.24}}}, "structure": {"cell": {"a": 3.028, "b": 3.182, "c": 12.459}, "sites": [["Ta", "2a", 0, 0, 0], ["Ni", "4j", 0.5, 0, 0.1879], ["B", "4i", 0, 0, 0.4261], ["B", "4j", 0.5, 0, 0.3537]], "relaxed_in": "r²SCAN", "starting_structure": "a calculated one from the Alexandria database"}, "ground_state": {"method": "r²SCAN", "program": "our DFT code", "energy_above_hull_meV_per_atom": 39, "magnetic_order": "none"}, "notes_on_the_results": {"notes": ["By Löwdin's projections, B1's p orbital along the axis of Vzz holds 0.91 electrons, and the two across it 0.90 each on average; B2's p orbital along the axis of Vzz holds 0.91 electrons, and the two across it 0.91 each on average. These counts move charge from anions to cations, so they compare only between sites with like neighbours, and to about 0.03 electron. In our tests an imbalance of under 0.2 electron followed the gradient poorly.", "At Ta and Ni, a coarser mesh of k-points may change the gradient by up to a quarter, or by 0.04 × 10²¹ V/m² where it is small."]}, "run_times": {"this_property": ["Our DFT code, r²SCAN single point with electric field gradients, 2 runs (7 atoms): 11 s (3,087 k-points) and 18 s (6,561 k-points) on 16 vCPUs (AMD EPYC).", "Our DFT code, r²SCAN single point (7 atoms, 1,600 k-points): 21 s on 4 vCPUs (AMD EPYC).", "Together these used 9.1 vCPU-minutes."]}}